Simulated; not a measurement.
{"formula": "Th2PtP2", "space_group": "P6_3/mmc", "property": "plasma frequency and Fermi velocity", "method": {"name": "r²SCAN", "program": "The DFT code and BoltzTraP2 26.3.1", "known_error": "In our tests on 28 metals, its plasma frequencies missed the measured ones by 13% in the median and were mostly too high, most of all in the magnets Fe and FeSn, at 1.7 and 2.6 times the measured."}, "notes": ["BoltzTraP2 interpolated the bands from 480 irreducible k-points. The sums over the Fermi surface are at 300 K, without spin–orbit coupling. The plasma frequency is Drude's, unscreened. All electrons are taken to have one mean free path λ, which isn't calculated. Correlations that make electrons heavier are left out."], "values": {"plasma_frequency_eV": 2.18, "rms_fermi_velocity_1e5_m_per_s": 4.47, "resistivity_times_mean_free_path_1e-16_ohm_m2": 49.2, "lowest_plasma_frequency_eV": 1.87, "highest_plasma_frequency_eV": 2.31, "resistivity_times_mean_free_path_along_best_axis_1e-16_ohm_m2": 44.0, "resistivity_times_mean_free_path_along_worst_axis_1e-16_ohm_m2": 64.3}, "structure": {"cell": {"a": 4.169, "c": 14.766}, "sites": [["Th", "4f", "1/3", "2/3", 0.6115], ["Pt", "2b", 0, 0, 0.25], ["P", "2a", 0, 0, 0], ["P", "2c", "1/3", "2/3", 0.25]], "relaxed_in": "r²SCAN", "starting_structure": "a calculated one from the Alexandria database"}, "ground_state": {"method": "r²SCAN", "program": "dft", "energy_above_hull_meV_per_atom": 0, "magnetic_order": "none"}, "notes_on_the_results": {"notes": ["The plasma frequency is 2.31 eV in the ab plane and 1.87 along c, with a root mean square of 2.18. On their own k-mesh, these sums have 0.20 states per eV and atom at the Fermi level.", "The resistivity times λ is 44.0 × 10⁻¹⁶ Ω m² in the ab plane and 64.3 along c, with a harmonic mean of 49.2."]}, "run_times": {"this_property": ["r²SCAN single point with band energies (10 atoms, 300 k-points, bands at 48 k-points): 21 s on 4 vCPUs (Intel Xeon).", "r²SCAN single point with band energies, 6 runs (10 atoms, 300 k-points): from 9 s (bands at 320 k-points) to 27 s (bands at 480 k-points) on 16 vCPUs, summing to 83 s.", "BoltzTraP2, band interpolation and Boltzmann transport, 4 runs (10 atoms, 5 bands): from 4 s (48 irreducible k-points) to 5 s (480 irreducible k-points) on 4 vCPUs (AMD EPYC), summing to 17 s.", "Together these used 25 vCPU-minutes."]}}